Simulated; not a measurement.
{"formula": "MoO3", "space_group": "Pnma", "property": "a dopant's or impurity's charge states, levels and formation energy", "of": {"defect": "interstitial Ar"}, "series": ["Guests between the atoms in MoO3 (Pnma)", "Ar between the atoms in different crystals"], "results": {"r²SCAN+rVV10": {"method": {"name": "r²SCAN+rVV10 supercell at one k-point, searched from several starting structures in PBEsol, corrected for its size, and set against HSE06's band edges, with the energies of the states that are stable or nearly so from a larger supercell of 256 atoms", "program": "VASP 6.6.1 for the supercells and the alignment of the band edges, and our DFT code for the host's permittivities, gap in HSE06 and competing phases, with our own scripts for the search, the relaxations and the size correction", "known_error": "As it's run here, against 10 measured levels of interstitials (all in Si or Ge), this method was 0.08 eV off on average, or 7% of the gap (18% at worst), where guessing mid-gap is 27% off. Any that it didn't find in the gap (2) count as at its edge. That passed our mark. The tests of the method as it's run here weren't blind: the calculation, and our rules for which values count, were refined after results on those cases had been seen, though nothing was fitted to them. Formation energies were checked only for 8 interstitial 3d metals in Si, and were 0.43 eV (16%) from measured ones on average, and mostly too low.", "formation_energies": "They are VASP's, all lowered by 0.14 eV, which is our DFT code's difference from it on single points at a charge of 0, each with its own elements. That is because VASP's PAW files here are lighter."}, "values": {"host_band_gap_in_HSE06_eV": 3.25, "stable_charges": [2, 0], "transition_levels": [{"charges": "+2/0", "above_valence_band_eV": 1.49, "below_conduction_band_eV": 1.76}], "formation_energy_with_fermi_level_at_valence_band_top_eV": {"+2": 0.48, "+1": 2.34, "0": 3.45, "-1": 6.79, "-2": 10.21}, "formation_energy_with_fermi_level_in_mid_gap_eV": 3.45, "growth_for_these_energies": {"favours_the_defect": "most", "chemical_potentials_from_elements_at_0_K_eV": {"Ar": 0.0}, "in_equilibrium_with": ["elemental Ar"]}, "capture_of_a_carrier": {"charge_before": 1, "captures": "hole", "zero_phonon_line_eV": 1.86, "relaxation_energy_eV": null, "mean_phonon_energy_meV": null, "huang_rhys_factor": null, "classical_barrier_to_nonradiative_capture_eV": null, "emission_peak_if_radiative_eV": null, "emission_width_at_300_K_eV": null}, "further_charges_may_be_stable": true}, "bader_charges": {"method": "Bader's partition of r²SCAN+rVV10's density in our DFT code, on VASP's structures and spins, in units of e. They are usually much smaller than formal charges.", "by_the_cell's_charge": {"+2": {"guest": 0.04, "nearest_neighbours": [{"element": "Mo", "count": 1, "mean_charge": 2.8, "in_the_perfect_crystal": 2.81}, {"element": "O", "count": 7, "mean_charge": -0.83, "in_the_perfect_crystal": -0.88}]}, "0": {"guest": 0.03, "nearest_neighbours": [{"element": "Mo", "count": 1, "mean_charge": 2.78, "in_the_perfect_crystal": 2.81}, {"element": "O", "count": 9, "mean_charge": -0.88, "in_the_perfect_crystal": -0.87}]}}}, "second_code": {"method": "Our DFT code repeated the stable states in r²SCAN+rVV10 as single points on VASP's structures and spins, with its own PAW files and its own energies of the elements. It then searched each for a lower electronic state, with the spin free and the atoms held. The structures, the band edges, any change in a larger supercell and any hydrogen-like estimate are taken from the first calculation, so those aren't checked.", "levels_above_valence_band": {"(+2/0)": {"VASP_eV": 1.49, "dft_eV": 1.5, "difference_as_percent_of_the_gap": 0.5}}, "formation_energy_from_the_elements_in_mid_gap": {"VASP_eV": 3.59, "dft_eV": 3.45, "difference_as_percent": -3.9}, "search_by_charge": {"+2": "It found no state more than 0.05 eV lower.", "0": "It found no state more than 0.05 eV lower."}}}, "HSE06": {"method": {"name": "HSE06 supercell at one k-point, with the atoms relaxed from where r²SCAN+rVV10 left them after a search in PBEsol, and corrected for its size, with r²SCAN+rVV10's changes of energy in a larger supercell of 256 atoms", "program": "Our DFT code, after the semilocal runs in VASP 6.6.1, with our own scripts for the search, the relaxations and the size correction", "known_error": "As it's run here, against 9 measured levels of interstitials (all in Si or Ge), this method was 0.13 eV off on average, or 12% of the gap (28% at worst), where guessing mid-gap is 26% off. Any that it didn't find in the gap (2) count as at its edge. That missed our pass mark, since it lacked over a fifth of the levels. It gave no value for 1 more. The tests of the method as it's run here weren't blind: the calculation, and our rules for which values count, were refined after results on those cases had been seen, though nothing was fitted to them."}, "values": {"host_band_gap_eV": 3.52, "stable_charges": [2, 0, -1], "further_charges_may_be_stable": true, "transition_levels": [{"charges": "+2/0", "above_valence_band_eV": 1.7, "below_conduction_band_eV": 1.82}, {"charges": "0/-1", "above_valence_band_eV": 3.17, "below_conduction_band_eV": 0.35}], "capture_of_a_carrier": {"charge_before": -1, "captures": "hole", "zero_phonon_line_eV": 3.17, "relaxation_energy_eV": 0.88, "mean_phonon_energy_meV": 84, "huang_rhys_factor": 10.5, "classical_barrier_to_nonradiative_capture_eV": 1.49, "emission_peak_if_radiative_eV": 2.29, "emission_width_at_300_K_eV": 0.67}}}, "DD-RSH-CAM": {"method": {"name": "DD-RSH-CAM supercell at one k-point, with the atoms relaxed from where r²SCAN+rVV10 left them after a search in PBEsol, and corrected for its size, with r²SCAN+rVV10's changes of energy in a larger supercell of 256 atoms", "program": "Our DFT code, after the semilocal runs in VASP 6.6.1, with our own scripts for the search, the relaxations and the size correction", "known_error": "As it's run here, against 9 measured levels of interstitials (all in Si or Ge), this method was 0.23 eV off on average, or 20% of the gap (54% at worst), and mostly too high, where guessing mid-gap is 26% off. Any that it didn't find in the gap (2) count as at its edge. That missed our pass mark, since it lacked over a fifth of the levels. It gave no value for 1 more. The tests of the method as it's run here weren't blind: the calculation, and our rules for which values count, were refined after results on those cases had been seen, though nothing was fitted to them."}, "values": {"host_band_gap_eV": 4.65, "stable_charges": [2, 0, -1, -2], "transition_levels": [{"charges": "+2/0", "above_valence_band_eV": 2.5, "below_conduction_band_eV": 2.15}, {"charges": "0/-1", "above_valence_band_eV": 3.69, "below_conduction_band_eV": 0.97}, {"charges": "-1/-2", "above_valence_band_eV": 3.93, "below_conduction_band_eV": 0.72}], "further_charges_may_be_stable": true}}}, "agreement": "The functionals r²SCAN+rVV10, HSE06 and DD-RSH-CAM agree that this defect can turn positive (a donor level), but not on whether it can also turn negative (an acceptor level): in r²SCAN+rVV10 it is stable at a charge of +2 and 0; in HSE06 at +2, 0 and −1; in DD-RSH-CAM at +2, 0, −1 and −2. A level counts here however deep it is, and needn't dope the crystal. In HSE06 a state at a disputed charge isn't counted, so that difference may not be real. Further charges may be stable in each. Of the levels that can be compared, (0/−1) differs most: HSE06 and DD-RSH-CAM put it 90% and 79% of the way up their gaps, and differ by 11% of the gap. These results aren't independent: the hybrids start from r²SCAN+rVV10's structures and spins, or from each other's, and try no other charge, and r²SCAN+rVV10 takes HSE06's band edges.", "formation_energy_from_the_elements_in_mid_gap": {"about": "The guest comes from its element at 0 K, and any atom that it replaces returns to its own, so no compound limits their chemical potentials. The Fermi level is in the middle of HSE06's gap, and each method has its own lowest charge there. The elements have r²SCAN's structures and magnetic orders in each method, but for weak moments and moves worth under 0.05 eV, and any change that r²SCAN found in a larger supercell is added in each. Unless it's noted otherwise, the r²SCAN and rev-vdW-DF2 values are VASP's, shifted by our DFT code's difference from it on single points in r²SCAN. The HSE06 value comes from the same code and supercells as its levels, with no dispersion forces. The rev-vdW-DF2 value comes from single points in VASP on r²SCAN's structures and spins, at each charge within 0.5 eV of the lowest in r²SCAN. HSE06's and rev-vdW-DF2's formation energies haven't been checked against measurements.", "r²SCAN+rVV10": {"program": "VASP, shifted towards our DFT code", "charge": 0, "energy_eV": 3.45}, "HSE06": {"program": "our DFT code", "charge": 0, "energy_eV": 4.18, "by_charge_with_fermi_level_at_valence_band_top_eV": {"+2": 0.78, "0": 4.18, "−1": 7.34}}, "rev-vdW-DF2": {"program": "VASP, shifted towards our DFT code", "charge": 0, "energy_eV": 3.4}, "agreement": {"on_the_sign": "they agree", "spread_eV": 0.78, "spread_as_percent_of_the_mean_size": 21}}, "explaining_quantities": {"about": "These are for the first supercell, and the charges that came out stable, except those whose energy is only an estimate. Each functional relaxes from the last one's structure, and stops once it's predicted to gain under 8 meV more (16 in r²SCAN, after its first step), so distances may be a few hundredths of an Å off its own minimum, or still the last one's. One k-point can split bonds that should be equal, by as much as 6% for a soft centre in a narrow gap, and so a splitting of that size doesn't show a real distortion. A guest's move off its site may be false too. Orbitals are Kohn–Sham ones at the supercell's one k-point, which misses the band edges, and count from that functional's own valence-band top with no correction for the cell's charge, so they aren't transition levels. The nearest atoms needn't all be bonded.", "host_band_edges_on_r²SCAN+rVV10's_structure_with_the_mean_potentials_aligned": {"r²SCAN+rVV10": {"valence_band_top_eV": 0.0, "conduction_band_bottom_eV": 2.3}, "HSE06": {"valence_band_top_eV": -0.65, "conduction_band_bottom_eV": 2.59}}, "host_static_permittivity_in_r²SCAN_principal_values": [6.6, 11.2, 29.5], "r²SCAN+rVV10": {"moments_and_shares": "within VASP's atomic spheres", "by_charge": {"+2": {"nearest_atoms_Å": {"O": [2.39, 2.65, 2.66, 2.79, 2.8, 2.82, 2.84, 2.98], "Mo": [2.72]}, "largest_move_of_a_host_atom_Å": 1.78, "the_cell's_moment_μB": 0, "highest_filled_orbital": {"eV": 0.15, "percent_on_the_guest": 0}, "lowest_empty_orbital": {"eV": 1.54, "percent_on_the_guest": 0}}, "0": {"nearest_atoms_Å": {"O": [2.56, 2.59, 2.65, 2.67, 2.89, 2.97, 3.01, 3.09, 3.12, 3.13], "Mo": [2.61, 3.18]}, "largest_move_of_a_host_atom_Å": 1.92, "the_cell's_moment_μB": 0, "highest_filled_orbital": {"eV": -0.03, "percent_on_the_guest": 1}, "lowest_empty_orbital": {"eV": 2.4, "percent_on_the_guest": 0}}}}, "HSE06": {"moments_and_shares": "Hirshfeld's and Voronoi's, in our DFT code", "by_charge": {"+2": {"nearest_atoms_Å": {"O": [2.39, 2.66, 2.66, 2.78, 2.83, 2.84, 2.85], "Mo": [2.73]}, "largest_move_of_a_host_atom_Å": 1.76, "the_cell's_moment_μB": 0, "highest_filled_orbital": {"eV": 0.17, "percent_on_the_guest": 0}, "lowest_empty_orbital": {"eV": 2.61, "percent_on_the_guest": 0}}, "0": {"nearest_atoms_Å": {"O": [2.56, 2.6, 2.66, 2.68, 2.89, 2.97, 3.02, 3.1, 3.12, 3.15], "Mo": [2.6, 3.19]}, "largest_move_of_a_host_atom_Å": 1.9, "the_cell's_moment_μB": 0, "highest_filled_orbital": {"eV": 0.01, "percent_on_the_guest": 3}, "lowest_empty_orbital": {"eV": 3.59, "percent_on_the_guest": 0}}, "-1": {"nearest_atoms_Å": {"O": [2.6, 2.61, 2.66, 2.68, 2.92, 2.95, 3.06, 3.07, 3.1, 3.14], "Mo": [2.61, 3.18]}, "largest_move_of_a_host_atom_Å": 1.94, "the_cell's_moment_μB": 1, "moment_on_the_guest_μB": 0.0, "highest_filled_orbital": {"eV": 2.32, "percent_on_the_guest": 0}, "lowest_empty_orbital": {"eV": 3.51, "percent_on_the_guest": 0}}, "-2": {"is_settled": false, "nearest_atoms_Å": {"Mo": [2.6, 3.19], "O": [2.61, 2.61, 2.66, 2.68, 2.92, 2.96, 3.05, 3.07, 3.11, 3.17]}, "largest_move_of_a_host_atom_Å": 1.97, "the_cell's_moment_μB": 2, "moment_on_the_guest_μB": 0.0, "highest_filled_orbital": {"eV": 2.91, "percent_on_the_guest": 0}, "lowest_empty_orbital": {"eV": 3.57, "percent_on_the_guest": 0}}}}, "DD-RSH-CAM": {"moments_and_shares": "Hirshfeld's and Voronoi's, in our DFT code", "by_charge": {"+2": {"nearest_atoms_Å": {"O": [2.39, 2.66, 2.66, 2.78, 2.85, 2.85, 2.86], "Mo": [2.74]}, "largest_move_of_a_host_atom_Å": 1.73, "the_cell's_moment_μB": 0, "highest_filled_orbital": {"eV": 0.21, "percent_on_the_guest": 0}, "lowest_empty_orbital": {"eV": 3.64, "percent_on_the_guest": 0}}, "0": {"nearest_atoms_Å": {"O": [2.56, 2.6, 2.66, 2.69, 2.9, 2.96, 3.03, 3.11, 3.12, 3.19], "Mo": [2.61, 3.2]}, "largest_move_of_a_host_atom_Å": 1.89, "the_cell's_moment_μB": 0, "highest_filled_orbital": {"eV": 0.04, "percent_on_the_guest": 4}, "lowest_empty_orbital": {"eV": 4.71, "percent_on_the_guest": 0}}, "-1": {"nearest_atoms_Å": {"Mo": [2.61], "O": [2.63, 2.64, 2.67, 2.71, 2.87, 3.0, 3.01, 3.1, 3.1, 3.18, 3.2]}, "largest_move_of_a_host_atom_Å": 2.0, "the_cell's_moment_μB": 1, "moment_on_the_guest_μB": 0.0, "highest_filled_orbital": {"eV": 2.13, "percent_on_the_guest": 0}, "lowest_empty_orbital": {"eV": 4.59, "percent_on_the_guest": 0}}, "-2": {"nearest_atoms_Å": {"Mo": [2.61], "O": [2.62, 2.65, 2.69, 2.7, 2.89, 2.99, 3.02, 3.1, 3.13, 3.15, 3.22]}, "largest_move_of_a_host_atom_Å": 2.01, "the_cell's_moment_μB": 2, "moment_on_the_guest_μB": 0.0, "highest_filled_orbital": {"eV": 2.38, "percent_on_the_guest": 0}, "lowest_empty_orbital": {"eV": 4.71, "percent_on_the_guest": 0}}}}}, "structure": {"host": {"relaxed_in": "r²SCAN+rVV10", "relaxed_by": "our DFT code", "cell": {"a": 13.764, "b": 3.678, "c": 3.904}, "sites": [["Mo", "4c", 0.1049, 0.25, 0.0773], ["O", "4c", 0.0888, 0.25, 0.5205], ["O", "4c", 0.2256, 0.25, 0.034], ["O", "4c", 0.4338, 0.25, 0.4997]], "starting_structure": "a measured one from the Crystallography Open Database"}, "defect_in_r²SCAN+rVV10": {"supercell_vectors_Å": [[0.0, 7.357, -7.807], [0.0, -7.357, -7.807], [-13.764, 0.0, 0.0]], "the_16_nearest_atoms_from_the_guest_by_charge_Å": {"+2": [["O", -1.54, -0.04, -1.82], ["O", 0.27, 1.99, 1.72], ["O", 0.26, -2.02, 1.71], ["Mo", -2.7, -0.02, -0.33], ["O", -2.43, -0.03, 1.38], ["O", 2.36, -0.02, 1.51], ["O", 2.09, 1.84, -0.4], ["O", 2.1, -1.88, -0.4], ["O", 0.24, 1.85, -2.32], ["O", 0.24, -1.9, -2.32], ["Mo", 1.93, 1.86, 1.83], ["Mo", 1.92, -1.9, 1.82], ["Mo", 1.9, 1.84, -2.13], ["O", 2.4, -0.02, -2.42], ["Mo", 1.9, -1.88, -2.13], ["O", -0.59, -0.02, 3.43]], "0": [["O", -1.14, -2.28, -0.16], ["O", 0.49, 1.48, 2.07], ["Mo", -2.41, -1.01, -0.02], ["O", 0.5, 1.37, -2.21], ["O", 2.29, 1.37, -0.19], ["O", -2.63, 1.18, -0.22], ["O", -2.36, -0.69, 1.68], ["O", -0.43, 2.98, -0.1], ["O", 0.4, -2.39, 1.91], ["O", 2.55, -0.51, 1.71], ["O", -2.26, -0.65, -2.07], ["Mo", 2.15, 1.35, -1.93], ["O", 0.44, -2.36, -2.12], ["O", 2.24, -2.35, -0.15], ["Mo", 2.14, 1.35, 2.09], ["O", 2.61, -0.53, -2.18]]}}}, "notes": {"on all the methods": ["Charges from +2 to −2 were calculated, in a supercell of 128 atoms whose images lie 10.7 Å apart. There, at one mean-value k-point, away from Γ, VASP relaxed 70 defect structures with PBEsol, and then, with r²SCAN+rVV10, the best at each charge that the defect held. A relaxation stops, often at its first step in the second functional, once it is predicted to gain under 4 meV more in the first or 8 meV in the second (16 after its first step), and that gain is counted. One that runs out of steps may have up to 50 meV left. The size correction (after Kumagai and Oba) uses a static permittivity of 7 to 29 by axis. Of the structures in PBEsol, 36 began from random places, at charges of +2, +1 and 0, and three of these came to no usable end. Where PBEsol left other forms near the best there, the lowest few were relaxed in r²SCAN+rVV10 too. That stage, with its finds carried to nearby charges, lowered the first supercell's own state by 0.09 eV at +1, 0.27 eV at 0, 1.15 eV at −1 and 1.12 eV at −2. Afterwards the best structure was relaxed again in r²SCAN+rVV10 with another net moment: 2 μB at −2. Such starting structures were picked by the spins that a hybrid or a second code had found in a first pass, by close d orbitals, or by the next charge's new spin. That gave a lower state, in the first supercell by 0.13 eV at −2 (from 0 to 2 μB).", "Only its likeliest places and some random ones were calculated, so a lower one may have been missed.", "A guest that takes a host atom's site, and leaves that atom between the others, can count as this defect too, but the search often misses such forms. The values aren't compared with those of the two as separate defects, which may cost less.", "Only the nearest neighbours are listed, so longer bonds may be left out.", "Every value leaves out spin–orbit coupling, which in r²SCAN+rVV10 hardly changes the host's gap.", "The host was relaxed with its symmetry kept. On a coarser k-mesh that both codes took, VASP's gap with the supercell's PAW files differs from our DFT code's in HSE06 by −0.014 eV (−0.4%), and in DD-RSH-CAM by −0.025 eV (−0.6%).", "DD-RSH-CAM's share of exact exchange comes from the electronic permittivity in r²SCAN, and wasn't made self-consistent. Fitted to the screening in the random-phase approximation on r²SCAN's bands, its inverse range is 1.38 Å⁻¹.", "The search can still miss a lower structure. In 91 settled defects of a random sample, twelve further random starting structures at each charge that they held lowered the least energy at some Fermi level by over 0.1 eV in 11, in r²SCAN's first supercell. The median of those falls was 0.4 eV (17% of the gap), and the largest 1.9 eV. Counting unstable charges too, 27 of 424 states fell by over 0.1 eV. This record's values include no such further random structures.", "At a charge of +1 and 0, the stage with random starts replaced the search's earlier state, for a gain of under 0.5 eV. That earlier state didn't go on to any larger supercell or hybrid, where it could be the lower. ", "To scale any error here, 0.1 eV is 3.1% of this crystal's gap in HSE06. The tests and other runs of ours that the methods' notes cite mostly used earlier builds of the programs."], "on r²SCAN+rVV10": ["Where this defect is positive, the Ar atom itself probably stays neutral, and the carriers lie mostly on the host's atoms, so those levels aren't Ar's own. It wasn't tested whether the same distortion would hold them without the Ar, and no barrier to it was calculated.", "Aligned by the mean electrostatic potential, HSE06's valence-band top lies 0.66 eV below r²SCAN+rVV10's, and its conduction-band bottom 0.29 eV above r²SCAN+rVV10's, whose gap is 2.30 eV with the supercell's settings. Unless it is said below, a deep level stays put while those edges move, so its depth changes by that edge's shift.", "With r²SCAN+rVV10, VASP also relaxed the states that are stable or nearly so in a larger supercell, of 256 atoms whose images lie 15.6 Å apart, and corrected them likewise. That changed their energies by +0.04 eV at +2, −0.05 eV at +1, −0.12 eV at 0, −0.11 eV at −1 and +0.01 eV at −2. The results include those changes, while the structures and the relaxation that follows a capture are the first cell's. Any other charge takes the change of the nearest one that was repeated. Counting from the valence-band top, the first cell alone gave (+2/0) at 1.57 eV. A still larger cell might move the formation energy by up to as much again, either way.", "The level (+2/0) takes more than one electron at once (negative U), and there the charge +1 lies 0.37 eV higher. No negative state was found to be stable in the gap (though the crossing (0/−1) lies only 0.09 eV inside the conduction band).", "At a charge of 0, it has 9 O at 2.56 to 3.12 Å and 1 Mo at 2.61 Å, and one O atom has moved 1.9 Å away from it. At a charge of +2, it has 7 O at 2.39 to 2.84 Å and 1 Mo at 2.72 Å, and one O atom has moved 1.8 Å away from it, and two O have formed a bond of 1.44 Å.", "At a charge of +1 the defect can capture a hole from the valence-band top, which frees 1.86 eV. The atoms then rearrange, by 12.5 amu^½ Å in mass-weighted distance. An atom moves by 1.5 Å or more, even to the nearest copy of the final structure. Any error in HSE06's gap passes into these energies. This capture is at the level (+2/+1), 1.86 eV above the valence-band top and 1.39 eV below the conduction-band bottom. That isn't among the levels above, since the state at a charge of +1 misses being stable by 0.37 eV where it comes nearest. In that state, with one unpaired electron and 79% of the atoms' spin on two O, it has 7 O at 2.50 to 2.97 Å and 1 Mo at 2.57 Å, and one O atom has moved 1.9 Å away from it. With the atoms held, the captured hole's level lies near its band as the supercell's own run has that, which needn't be at the edge from which these energies count. So it may be mixed with that band's states, which would weaken the forces, and the relaxation energy, the phonons' energy, the Huang–Rhys factor, the barrier and any emission aren't settled. One pair of parabolas doesn't describe so long a move, so the phonons' energy, the Huang–Rhys factor and the barrier can't be trusted. In our tests of an earlier version of this method in GaN, emission peaks were 0.15 to 0.9 eV too low, or 4 to 26% of its gap.", "The supercell's shape and volume were held, and the strain around this Ar reaches its images, so the formation energies may be too high or too low.", "At a charge of −1 and −2, where it isn't stable, the last carriers may be the band's own, which only so small a cell holds near the defect. In such a compound of Mo, HSE06's gap may be too wide as well as too narrow, and the levels' depths err with it. The edges' error also passes into the formation energies of charged states, and of those with a shallow or localised carrier.", "The search didn't go past a charge of +2, at which two O are bonded to each other. Such a state can often take a further hole, so a higher charge may be stable.", "At a charge of +2, some of the holes are in a bond between the host's own O atoms. In r²SCAN+rVV10 the lowest such bond that we found in the perfect crystal, calculated likewise, has its own level (+2/0) 0.48 eV above the valence-band top. To move two of the defect's holes into one far away would cost 2.00 eV at +2.", "The chemical potentials rest on energies at 0 K in r²SCAN+rVV10, by our DFT code, of the elements, the host and any competing phases, each relaxed within its symmetry and searched for lower magnetic states in small cells. Those phases were picked from lists of known and predicted crystals by earlier calculations and learned potentials' estimates, so one may have been missed. Unmeasured cells that seem to be only the host with a little of the guest weren't counted.", "Between the charges +2 and 0 this Ar's Bader charge changes by only 0.01 e, so the carriers that make that difference probably lie mostly on the host's atoms."], "on HSE06": ["Where this defect is positive or negative, the Ar atom itself probably stays neutral, and the carriers lie mostly on the host's atoms, so those levels aren't Ar's own. It wasn't tested whether the same distortion would hold them without the Ar, and no barrier to it was calculated.", "Our DFT code then relaxed the perfect cell and six of the defect's structures in HSE06, on the same lattice but without dispersion forces. The perfect cell's atoms moved by up to 0.05 Å, which gained 0.63 eV, and the defect's structures were given the same moves beforehand. The valence-band top and the gap of 3.52 eV are HSE06's by our DFT code for the crystal's own cell, whose atoms were relaxed likewise, but on a k-mesh and with its symmetry kept. That widened the gap by 0.27 eV.", "A carrier is widely spread in the hybrid. Such an electron's level is less sure. The levels beside a charge of −2 aren't settled.", "A charge of −2 isn't counted, since its last carriers are probably the band's own, which only so small a cell holds near the defect.", "At each structure's end our DFT code searched for a lower electronic state, with the net spin free. The atoms were held in that search, so it can miss a state that is lower only once they have moved. For the states that count it found none more than 0.03 eV lower.", "With r²SCAN+rVV10, VASP also relaxed the states that are stable or nearly so in a larger supercell, of 256 atoms whose images lie 15.6 Å apart, and corrected them likewise. That changed their energies by +0.04 eV at +2, −0.05 eV at +1, −0.12 eV at 0, −0.11 eV at −1 and +0.01 eV at −2. HSE06 wasn't run in that cell, and its energies at those charges are given the same changes. Any other charge takes the change of the nearest one that was repeated.", "As the Fermi level rises through the gap, the defect's charge seems to go from +2 to 0, then −1, then −2. (+2/0) lies 1.70 eV above the valence-band top and 1.82 eV below the conduction-band bottom. It takes more than one electron at once (negative U), and there the charge +1 lies 0.52 eV higher. (0/−1) lies 3.17 eV above the valence-band top and 0.35 eV below the conduction-band bottom. (−1/−2) isn't settled, and came out 3.41 eV above the valence-band top and 0.11 eV below the conduction-band bottom.", "Counting from the valence-band top, the study from r²SCAN+rVV10's energies, in HSE06's gap of 3.25 eV on r²SCAN's structure, has (+2/0) at 1.49 eV.", "At a charge of 0, it has 9 O at 2.56 to 3.12 Å and 1 Mo at 2.60 Å, and one O atom has moved 1.9 Å away from it. At a charge of −1, with one unpaired electron and 61% of the atoms' spin on one Mo, it has 10 O at 2.60 to 3.14 Å and 1 Mo at 2.61 Å, and one O atom has moved 1.9 Å away from it. At a charge of +2, it has 7 O at 2.39 to 2.85 Å and 1 Mo at 2.73 Å, and one O atom has moved 1.8 Å away from it, and two O have formed a bond of 1.39 Å. At a charge of −2, with two unpaired electrons and 32% of the atoms' spin on one Mo, it has 1 Mo at 2.60 Å and 9 O at 2.61 to 3.11 Å, and one O atom has moved 2.0 Å away from it.", "The defect's own relaxation in HSE06 gained 0.06 eV at +2, 0.05 eV at +1, 0.05 eV at 0, 0.32 eV at −1 and 0.24 eV at −2. At a charge of −2 a carrier has a wide orbital, which in so small a cell gains up to 0.08 eV too much by exchange with itself, so it may be bound that much less.", "At a charge of −1 the defect can capture a hole from the valence-band top, which frees 3.17 eV. The atoms then move, by 2.1 amu^½ Å in mass-weighted distance, and give 0.88 eV to phonons, so the emission peaks at 2.29 eV. Of that relaxation, 0.17 eV is the correction for the cell's size, mostly for the ions' polarisation beyond it. The motion and its forces are only those within the cell. By the forces that set off that motion, the phonons' mean energy is 84 meV, and so the Huang–Rhys factor is 10. That makes the band 0.64 eV wide at half its height in the cold, and 0.67 eV at 300 K. The two states' parabolas cross 1.5 eV up, which is the classical barrier to capture without light. Any error in HSE06's gap passes into these energies. Stiff modes rule the phonons' mean energy, so the Huang–Rhys factor is a lower bound. This hybrid's light, as it's calculated here, wasn't checked against measurement.", "That near the conduction-band bottom, and at so high a charge, (−1/−2) may not lie in the gap at all, given the error of the correction for the cell's size.", "In the study in r²SCAN, the last electron at a charge of −1 is bound hardly more deeply, if at all, than one that traps itself in the perfect crystal, which gains perhaps 0.24 eV with its self-interaction avoided. So it may belong or pass to the host, and that charge may not be stable. In such a compound of Mo, HSE06's gap may be too wide as well as too narrow, and the levels' depths err with it.", "At a charge of +2, some of the holes are in a bond between the host's own O atoms. In HSE06 the lowest such bond that we found in the perfect crystal, calculated likewise, has its own level (+2/0) 0.63 eV above the valence-band top. To move two of the defect's holes into one far away would cost 2.13 eV at +2.", "At a charge of −2 it has in effect taken one O's site in the first supercell, so the atom without a site is the host's."], "on DD-RSH-CAM": ["Where this defect is positive or negative, the Ar atom itself probably stays neutral, and the carriers lie mostly on the host's atoms, so those levels aren't Ar's own. It wasn't tested whether the same distortion would hold them without the Ar, and no barrier to it was calculated.", "Our DFT code then relaxed the perfect cell and six of the defect's structures in DD-RSH-CAM, on the same lattice but without dispersion forces. The perfect cell's atoms moved by up to 0.10 Å, which gained 2.70 eV, and the defect's structures were given the same moves beforehand. The valence-band top and the gap of 4.65 eV are DD-RSH-CAM's by our DFT code for the crystal's own cell, whose atoms were relaxed likewise, but on a k-mesh and with its symmetry kept. That widened the gap by 0.53 eV. DD-RSH-CAM's share of exact exchange falls from 100% at short range to 20% at long range, which is the inverse of the crystal's electronic permittivity, and is half way between at 0.3 Å. Where a band edge is made of d levels whose shell isn't full, DD-RSH-CAM's gap can be far too wide: by 1 to 3 eV in the monoxides from MnO to NiO (Liu et al., 2020, J. Phys.: Condens. Matter 32, 015502). In our tests it is 0.7 eV too wide in TiO₂, whose shell is empty, and in LiCoO₂, whose cobalt has no moment, it is 6.5 eV where HSE06 gives 4.2.", "At each structure's end our DFT code searched for a lower electronic state, with the net spin free. The atoms were held in that search, so it can miss a state that is lower only once they have moved. For the states that count it found none more than 0.03 eV lower.", "With r²SCAN+rVV10, VASP also relaxed the states that are stable or nearly so in a larger supercell, of 256 atoms whose images lie 15.6 Å apart, and corrected them likewise. That changed their energies by +0.04 eV at +2, −0.05 eV at +1, −0.12 eV at 0, −0.11 eV at −1 and +0.01 eV at −2. DD-RSH-CAM wasn't run in that cell, and its energies at those charges are given the same changes. Any other charge takes the change of the nearest one that was repeated.", "As the Fermi level rises through the gap, the defect's charge goes from +2 to 0, then −1, then −2. (+2/0) lies 2.50 eV above the valence-band top and 2.15 eV below the conduction-band bottom. It takes more than one electron at once (negative U), and there the charge +1 lies 0.42 eV higher. (0/−1) lies 3.69 eV above the valence-band top and 0.97 eV below the conduction-band bottom. (−1/−2) lies 3.93 eV above the valence-band top and 0.72 eV below the conduction-band bottom.", "Counting from the valence-band top, the study from r²SCAN+rVV10's energies, in HSE06's gap of 3.2 eV, has (+2/0) at 1.49 eV. That puts (+2/0) 1.76 eV below HSE06's conduction-band bottom.", "At a charge of 0, it has 9 O at 2.56 to 3.12 Å and 1 Mo at 2.61 Å, and one O atom has moved 1.9 Å away from it. At a charge of −1, with one unpaired electron and 68% of the atoms' spin on one Mo, it has 1 Mo at 2.61 Å and 10 O at 2.63 to 3.18 Å, and one O atom has moved 2.0 Å away from it. At a charge of +2, it has 7 O at 2.39 to 2.86 Å and 1 Mo at 2.74 Å, and one O atom has moved 1.7 Å away from it, and two O have formed a bond of 1.37 Å. At a charge of −2, with two unpaired electrons and 65% of the atoms' spin on two Mo, it has 1 Mo at 2.61 Å and 10 O at 2.62 to 3.15 Å, and one O atom has moved 2.0 Å away from it.", "The defect's own relaxation in DD-RSH-CAM gained 0.16 eV at +2, 0.15 eV at +1, 0.13 eV at 0, 0.71 eV at −1 and 0.87 eV at −2.", "The following capture's numbers are only for information, and aren't settled, since one of its two states isn't counted as stable. At a charge of +1 the defect can capture an electron from the conduction-band bottom, which frees 2.57 eV. The atoms then move, by 3.4 amu^½ Å in mass-weighted distance, and give 1.62 eV to phonons, so the emission peaks at 0.96 eV. Of that relaxation, 0.19 eV is the correction for the cell's size, mostly for the ions' polarisation beyond it. The motion and its forces are only those within the cell. By the forces that set off that motion, the phonons' mean energy is 71 meV, and so the Huang–Rhys factor is 23. That makes the band 0.80 eV wide at half its height in the cold, and 0.85 eV at 300 K. The two states' parabolas cross 0.14 eV up, which is the classical barrier to capture without light. Any error in DD-RSH-CAM's gap passes into these energies. This capture is at the level (+1/0), 2.08 eV above the valence-band top and 2.57 eV below the conduction-band bottom. That isn't among the levels above, since the state at a charge of +1 misses being stable by 0.42 eV where it comes nearest. In that state, with one unpaired electron and 64% of the atoms' spin on one O, it has 7 O at 2.47 to 3.00 Å and 1 Mo at 2.54 Å, and one O atom has moved 1.9 Å away from it.", "In the study in r²SCAN, the last electron at a charge of −1 and −2 is bound hardly more deeply, if at all, than one that traps itself in the perfect crystal, which gains perhaps 0.24 eV with its self-interaction avoided. So it may belong or pass to the host, and those charges may not be stable.", "The search didn't go past a charge of +2, at which two O are bonded to each other. Such a state can often take a further hole, so a higher charge may be stable.", "At a charge of +2, some of the holes are in a bond between the host's own O atoms. In DD-RSH-CAM the lowest such bond that we found in the perfect crystal, calculated likewise, has its own level (+2/0) 1.33 eV above the valence-band top. To move two of the defect's holes into one far away would cost 2.33 eV at +2.", "At a charge of −1 and −2 it has in effect taken one O's site in the first supercell, so the atom without a site is the host's."]}, "run_times": ["HSE06 single point, with a search for lower states, in our DFT code, 2 runs (128 to 129 atoms): 258 to 554 s each on 16 vCPUs (AMD EPYC).", "HSE06 relaxation, with a search for lower states, in our DFT code, 7 runs (128 to 129 atoms): 529 to 3,597 s each on 16 vCPUs (AMD EPYC).", "HSE06 band edges of the host in our DFT code (16 atoms): 18 s on 16 vCPUs (AMD EPYC).", "HSE06 relaxation of the host's own cell in our DFT code (16 atoms): 95 s on 8 vCPUs (AMD EPYC).", "HSE06 band edges of the host in our DFT code (16 atoms): 56 s on 8 vCPUs (AMD EPYC).", "DD-RSH-CAM single point, with a search for lower states, in our DFT code, 2 runs (128 to 129 atoms): 939 to 1,179 s each on 16 vCPUs (AMD EPYC, Intel Xeon).", "DD-RSH-CAM relaxation, with a search for lower states, in our DFT code, 8 runs (128 to 129 atoms): 941 to 5,155 s each on 16 vCPUs (AMD EPYC, Intel Xeon).", "DD-RSH-CAM band edges of the host in our DFT code (16 atoms): 22 s on 16 vCPUs (AMD EPYC).", "DD-RSH-CAM relaxation of the host's own cell in our DFT code (16 atoms): 188 s on 8 vCPUs (Intel Xeon).", "DD-RSH-CAM band edges of the host in our DFT code (16 atoms): 86 s on 8 vCPUs (AMD EPYC).", "HSE06 single point of a reference in our DFT code (1 atoms): 6 s on 8 vCPUs (AMD EPYC).", "r²SCAN+rVV10 single point, with a search for lower states, in our DFT code, 3 runs (128 to 129 atoms): 67 to 138 s each on 16 vCPUs (AMD EPYC).", "r²SCAN+rVV10 single point of a reference in our DFT code (1 atoms): 6 s on 8 vCPUs (AMD EPYC)."]}